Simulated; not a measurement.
{"formula": "Mg4VN4", "space_group": "P-1", "property": "surface energy and band edges", "of": {"face": "(0 0 1)", "termination": "half a plane of Mg, with N at 0.28 Å beneath it as cut"}, "method": {"name": "r²SCAN on a slab, with HSE06 for the band edges that are marked so", "program": "dft", "known_error": "Magnets with a gap are untested, and on ten faces of other crystals ionisation energies were on average 0.8 eV too low in r²SCAN and 0.4 eV off in HSE06, and up to 1.7 and 1.1 too low."}, "notes": ["The slab was started in the crystal's magnetic order, and no other was tried at the face.", "The band edges are the crystal's own, and leave out the face's states in the gap.", "The cut leaves half of one plane on each side, and a face that ends in a whole plane can have very different values.", "The cut breaks 22.4 Mg–N (2.06 to 2.18 Å) bonds per nm², for the two new faces together.", "The slab's atoms weren't shaken in DFT, so any distortion that orders the orbitals at the face may have been missed. In our tests with a U on six faces whose ions have a choice of orbitals, shaking lowered two surface energies, by 12 and 23%.", "The slab is bare and stoichiometric. A learned potential (PET-OMat) chose its cut and starting positions, from which r²SCAN relaxed it, with its middle held. A reconstruction may have been missed.", "The remaining notes are on the crystal's structure and ground state.", "r²SCAN can choose the wrong magnetic order, or give one to a crystal that really has none."], "caution": "Some of these results are doubtful; see the notes after them.", "values": {"surface_energy_J_per_m2": 1.27, "ionisation_energy_eV": 3.3, "electron_affinity_eV": 3.05, "ionisation_energy_hse06_eV": 4.12, "electron_affinity_hse06_eV": 3.68, "gap_at_face_eV": 0.11, "filled_surface_states_above_valence_top_eV": 0.14, "tensile_surface_stress_averaged_over_directions_N_per_m": 0.7, "outer_atoms_move_out_from_slab_middle_A": {"Mg": {"least": -0.29, "greatest": -0.13}}}, "structure": {"cell": {"a": 5.351, "b": 5.346, "c": 8.178, "alpha": 71.42, "beta": 84.12, "gamma": 69.5}, "sites": [["Mg", "2i", 0.2276, 0.3312, 0.2952], ["Mg", "2i", 0.245, 0.5494, 0.9189], ["Mg", "2i", 0.2473, 0.9603, 0.0938], ["Mg", "2i", 0.2564, 0.7426, 0.5023], ["V", "2i", 0.2284, 0.1108, 0.7343], ["N", "2i", 0.0119, 0.3031, 0.88], ["N", "2i", 0.0143, 0.92, 0.6959], ["N", "2i", 0.3314, 0.3123, 0.5361], ["N", "2i", 0.4907, 0.819, 0.8794]], "relaxed_in": "r²SCAN", "starting_structure": "a calculated one from the Materials Project", "slab": {"atoms": 108, "thickness_A": 23.3, "surface_cell": {"a": 6.1, "b": 8.79, "gamma": 89.9}}}, "ground_state": {"method": "r²SCAN", "program": "dft", "energy_above_hull_meV_per_atom": 53, "magnetic_order": "antiferromagnetic"}, "notes_on_the_results": {"notes": ["Relaxing moves N atoms by up to 1.4 Å, so the values are of a face that has rearranged, and may no longer end as it was cut.", "The remaining notes are on the crystal's structure and ground state.", "In r²SCAN, a gap as narrow as this crystal's is often half the real one, or less."]}, "run_times": {"this_property": ["The learned potential PET-OMat, first guess at the structure, which DFT may not use (36 atoms): 17 s on 4 vCPUs (AMD EPYC).", "The learned potential PET-OMat, screening and relaxations of candidate slabs, 5 runs: from 7 s (at most 96 atoms) to 11 min (at most 200 atoms, 14 faces) on 16 vCPUs, summing to 18 min.", "r²SCAN relaxation in a fixed cell, 8 runs (spin-polarised, cell with vacuum): from 3.0 min (108 atoms, 9 k-points, 8 steps) to 14 min (180 atoms, 9 k-points, 6 steps) on 16 vCPUs (Intel Xeon), summing to 49 min.", "r²SCAN relaxation in a fixed cell, 2 runs (12 k-points, spin-polarised, cell with vacuum): 13 min (180 atoms, 5 steps) and 31 min (288 atoms, 7 steps) on 32 vCPUs (Intel Xeon).", "r²SCAN single point, 10 runs (spin-polarised): from 71 s (108 atoms, 4 k-points, cell with vacuum) to 28 min (180 atoms, 18 k-points, cell with vacuum) on 16 vCPUs (Intel Xeon), summing to 67 min.", "r²SCAN single point (288 atoms, 18 k-points, spin-polarised, cell with vacuum): 23 min on 32 vCPUs (Intel Xeon).", "r²SCAN single point with band energies, 4 runs (spin-polarised): from 25 s (36 atoms, 24 k-points, bands at 1 k-point) to 16 min (180 atoms, 12 k-points, bands at 17 k-points, cell with vacuum) on 16 vCPUs (Intel Xeon), summing to 32 min.", "HSE06 single point with band energies, 2 runs (36 atoms, 24 k-points, bands at 8 k-points, spin-polarised): 4.2 to 12 min each on 16 vCPUs (Intel Xeon).", "PBEsol+U single point, 2 runs (36 atoms, 8 k-points, spin-polarised): 15 to 83 s each on 4 vCPUs (AMD EPYC).", "PBEsol+U search for the lowest filling of the orbitals (36 atoms, 8 k-points, spin-polarised, light settings): 11 min on 4 vCPUs (AMD EPYC).", "HSE06 single point with band energies (36 atoms, 24 k-points, bands at 7 k-points, spin-polarised): 4.5 min on 16 vCPUs (AMD EPYC).", "HSE06 single point, 2 runs (spin-polarised, cell with vacuum): 9.2 min (72 atoms, 6 k-points) and 10 min (108 atoms, 4 k-points) on 16 vCPUs (Intel Xeon).", "Together these used 92 vCPU-hours.", "These runs were for 3 cuts of its faces together."]}}